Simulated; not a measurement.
{"formula": "Na4LiCl5", "space_group": "C2/m", "property": "spin–orbit splittings at the band edges", "method": {"name": "r²SCAN with spin–orbit coupling", "program": "dft", "known_error": "In our tests on 11 semiconductors with no atom heavier than tellurium, r²SCAN's split-off energies were typically 5% under the measured ones (in Carrier and Wei, arXiv:cond-mat/0403409), while its gaps are usually too narrow, and its spin splittings have had only one test against measurement (Sakano et al., arXiv:1205.3005)."}, "notes": ["The bands, and so the gap, were made self-consistent with spin–orbit coupling, with no atom moved.", "The crystal has an inversion, which with time reversal keeps every level twofold, so no band's spins are split.", "The remaining notes are on the crystal's structure and ground state.", "The gap of a halide in r²SCAN is typically 25 to 35% too narrow, by our tests."], "values": {"r²SCAN_gap_without_the_coupling_eV": 6.12, "r²SCAN_gap_with_the_coupling_eV": 6.08, "valence_top_at": "Γ", "conduction_bottom_at": "Γ", "valence_split_off_energy_eV": 0.12, "valence_spin_splitting_meV": 0, "valence_spin_splitting_coefficient_α_eV_Å": 0, "conduction_spin_splitting_meV": 0, "conduction_spin_splitting_coefficient_α_eV_Å": 0}, "structure": {"cell": {"a": 12.95, "b": 3.893, "c": 9.571, "beta": 119.52}, "sites": [["Na", "4i", 0.1981, 0, 0.8042], ["Na", "4i", 0.3978, 0, 0.6003], ["Li", "2a", 0, 0, 0], ["Cl", "2c", 0, 0, 0.5], ["Cl", "4i", 0.1961, 0, 0.2902], ["Cl", "4i", 0.4069, 0, 0.0935]], "relaxed_in": "r²SCAN", "starting_structure": "a calculated one from the Alexandria database"}, "ground_state": {"method": "r²SCAN", "program": "dft", "energy_above_hull_meV_per_atom": 11, "magnetic_order": "none"}, "notes_on_the_results": {"notes": ["Without the coupling, the valence edge at Γ has three levels within 4.8 meV. With it, the second pair of levels there lies 2.6 meV lower than the first, and the third 126 meV lower. That fits one threefold level which the crystal field has split, with a split-off energy of 124 meV, though the levels' orbitals weren't examined.", "Without the coupling, the conduction edge isn't a threefold level that lies clear of the other bands, so it gets no split-off energy."]}, "run_times": {"this_property": ["r²SCAN+SOC single point with band energies (10 atoms, 48 k-points, with a search for the band edges over many further k-points): 10 s on 16 vCPUs (Intel Xeon)."]}}